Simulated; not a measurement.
{"subject": "MgZnO₂ with Nb on 6.25% of the Mg sites (1.3×10²¹ cm⁻³)", "series": ["Dopants on 6.25% of the Mg sites of MgZnO₂ (1.3×10²¹ cm⁻³)", "Nb on Mg in MgZnO₂"], "host": {"name": "MgZnO₂", "space_group": "Pmc2_1", "conventional_vectors_ang": {"a": [-3.265, 0.0, 0.0], "b": [0.0, 5.614, 0.0], "c": [0.0, 0.0, -5.153]}, "about": "Its lattice was relaxed beforehand in our DFT code, with r²SCAN. It's an ordered model of an alloy whose real crystals are usually disordered.", "conduction_edge_at": "Γ", "valence_edge_at": "Γ"}, "cell": {"about": "One neutral dopant in a periodic cell with the undoped lattice, so the dopants form an ordered array, all of them substitutional, with no pairs, clusters or compensating defects. It doesn't show whether so much can be dissolved, or how much of it would be active in a real sample. In particular, one neutral dopant can't form a negative DX centre by taking another's electron.", "formula": "Mg15Zn16O32Nb", "nearest_dopants_apart_ang": 10.0, "vectors_ang": [[6.529, 5.614, 5.153], [-6.529, -5.614, 5.153], [6.529, -5.614, -5.153]]}, "structure": {"method": "r²SCAN in VASP 6.6.1 (our patched build), on a k-mesh of 3×3×3, through Γ, with our own optimiser. PBEsol first relaxed 7 starts with no symmetry in a cell of 64 atoms: the dopant on its site, with its neighbours moved out or in, with a bond broken in either of two ways, and shaken. r²SCAN then relaxed the lowest few there, each with the symmetry that it nearly had, and the best once more with no symmetry and a bond stretched. That search was repeated in a cell of 32 atoms, where free electrons cost more, and its best form, if new, was tried too. A form with less symmetry is taken only if it's lower by about 0.03 eV. In r²SCAN, a dopant whose valence differs from the replaced atom's began with a moment, and unless one is given lost it, or was lower without it. A hybrid's own relaxation, which wasn't run, might trap a carrier that this leaves free.", "known_error": "The search can miss a lower form for a dopant with two or more spare electrons. ", "site": "Mg site, beside 4 O", "point_group": "m", "keeps_the_site's_symmetry": true, "dopant's_move_ang": 0.32, "bonds_ang": ["O 2.026", "O 2.026", "O 2.028", "O 2.167"], "moment_bohr_magnetons": 2.02, "the_replaced_atom's_bonds_ang": ["O 1.957", "O 1.957", "O 1.967", "O 1.973"], "atoms_near_the_dopant_ang": ["Nb 0.000 0.000 0.000", "O 1.746 0.987 0.286", "O -1.746 0.987 0.286", "O 0.000 -2.002 0.323", "O 0.000 -0.025 -2.166", "O 0.000 -0.028 2.679", "Zn 1.718 0.974 2.325", "Mg 0.000 -1.983 2.317", "Zn -1.718 0.974 2.325", "Zn 1.655 2.882 -0.358", "Zn -1.654 2.882 -0.357", "Zn 1.691 -2.865 -0.355", "Zn -1.691 -2.865 -0.355", "Mg 3.331 0.013 -0.348", "Mg -3.331 0.013 -0.348", "Zn -1.614 0.924 -2.898", "Zn 1.614 0.924 -2.898", "Mg 0.000 -1.872 -2.900", "O 3.251 -1.841 0.284", "O -3.252 -1.841 0.284", "O 0.000 3.742 0.289", "O -1.625 -2.797 -2.324", "O -3.250 -0.021 -2.302", "O 1.625 -2.797 -2.324", "O 3.250 -0.021 -2.302", "O -1.629 2.811 -2.329", "O 1.629 2.811 -2.329"]}, "lattice_strain": {"method": "r²SCAN in VASP 6.6.1 (our patched build): the doped cell's stress, less the undoped cell's and corrected for the plane waves' cutoff and the forces left on its atoms, over the host's stiffness. This is the strain that would free the cell, to first order, averaged over the dopant's orientations. It includes the free carriers' own effect. The bands below are at the undoped lattice, and the gap's further change is the undoped host's under this strain, in r²SCAN.", "known_error": "Against measured lattices, for 17 dopants in Si, Ge, diamond, GaAs, GaSb and two oxides, the median error in the strain over the dopants' density was 0.25 Å³, or 9%, with every sign right, which passed our check. In those oxides, Nb's in SrTiO₃ was 1% too large, and Sn's in In₂O₃ 37% too small. It has no layered host.", "mean_linear_strain_percent": 0.414, "by_axis_percent": {"along a": 0.825, "along b": 0.677, "along c": -0.26}, "linear_strain_over_the_dopants'_density_ang3": 3.13, "gap's_further_change_eV": -0.024}, "bands": {"method": "Each method is a self-consistent run in VASP 6.6.1 (our patched build) on the structure above, with a Gaussian smearing of 0.08 eV and no spin–orbit coupling. Our own script unfolds its orbitals by projecting them on the host's Bloch states. A doped cell's band edge is where most of the weight of the host's edge state has gone, so the dopant's own states may lie in the gap beyond it. Where the dopant splits degenerate states, an edge or valley is the mean of those that fold onto one k-point of the cell. Changes are from the same cell with no dopant, and an edge's own shift is against the mean potential at the cores of the host's atoms beyond the dopant's neighbours. A share on an atom is that of the weight within all the atoms' spheres. Carriers count as free where over half of their orbital (or 35%, if that gives a whole number of them) lies on the host's few states nearest the edge, or nearly all on its nearest dozen, and the edge itself holds some. Two filled orbitals that share one such state evenly count as one. The plane waves reach 430 eV, with the PAW files Mg_GW, Nb_sv, O_GW and Zn_GW. The undoped host's Fermi surface for that many carriers comes from fine k-meshes of its primitive cell, in the same method, at 0 K, and gives the rigid bands' values. The unfolded band's shift and slope at one pair of k-points then give the values with the dopant, and those with the same carriers in a uniform background in its place. Those points lie away from the array's Bragg planes, on HSE06's surface for the nearest of 0.5, 1, 2 or 3 carriers in the cell. An ordered array also slows an orbital just by mixing in the host's states that it folds nearby, as a random alloy wouldn't. So the slope is divided by that which the same mixture of up to 14 of the nearest would have in the rigid bands. The Fermi level and the edges keep the array's repulsion between those states, except among nearly level ones, whose mean is taken. The optical mass is ne²/ε₀ωp², with ωp unscreened, so a measured plasma edge lies lower by about √ε∞. It has no enhancement by phonons. None of these functionals has the carriers' dynamical screening, which narrows a real doped crystal's gap, and only the hybrid has part of their exchange. The absorption edge is the lowest vertical transition that the carriers don't block, whether or not it's allowed, with no excitons or band tails. The band that holds no carriers is taken to shift as its edge does. The array folds host states near the conduction edge onto each other, and the dopant's self-consistent potential mixes them. The scattering potential is the root-mean-square matrix element between those that first become nearly level, about 1.26 eV from the edge and 0.74 Å⁻¹ apart, times the cell's volume. Where a second band is nearly level at the same wavevector, the mean includes the element with it too, which may be zero by symmetry. In the Born approximation the rate of scattering between them goes as its square. It isn't a mobility, and says nothing of scattering between other states. It's left out where the dopant mixes them strongly with further levels. Levels are from the doped cell's valence edge, and their ranges are over the k-points that were run. The dopant's own are the states with over a quarter of their weight on it, within the energies that were looked at.", "known_error": "The masses missed our check against measured plasma energies: for 10 pairs of host and dopant, HSE06's median error was 32%, and the meta-GGAs' 19 to 34%. In HSE06, Mo in In₂O₃ got no mass, and counts as a miss. P in Ge was within 1%, Sn in In₂O₃ about 10% too light, C in GaAs 45% too heavy, and Nb in SrTiO₃ 65% too light. Two labs' masses for Al in ZnO themselves differ by a factor of 1.8. The rise of the absorption edge, or of the Fermi level over the valence edge, missed our check: for 10 donors in oxides and GaN, HSE06's was always above the measured one, by a median of 0.24 eV, or 82%, and the meta-GGAs' by 0.23 to 0.29 eV. It had the right order in 39 of the 41 pairs of one lab's samples that differ by over 0.05 eV. The gap's narrowing by carriers missed our check: for Si in β-Ga₂O₃ and Zn in GaAs, HSE06 gave only about 12% of that inferred from measurements, and the meta-GGAs about 5%. Which of a dopant's carriers are bound, and its own levels, weren't checked against measurements, and one dopant in a cell can't be a mixture of charge states. Mo on 6.25% of In₂O₃'s In sites has no free electrons here in HSE06, though measured Mo-doped films have 2 to 5×10²⁰ cm⁻³. In our tests on F in ZnO and Al in Si, a cutoff of 620 eV with finer grids moved the meta-GGAs' change of gap, Fermi level and mass by at most 1%. For Al in 54 atoms of Si, a finer k-mesh moved HSE06's by 3%, 1% and under 1%. The array's shape matters. For 147 dopants in two shapes of cell, scaled to one concentration, r²SCAN's change of gap differed by a median of 0.012 eV (28% of it), and for one in ten by over 0.04 eV, or more than its own size. Between two shapes of cell, for 120 donors and acceptors in r²SCAN, the dopant's effect on the Fermi level differed by a median of 0.006 eV (2% of its depth), and for one in ten by over 0.04 eV (9%). Its effect on the mass differed by under 4% of the mass for nine in ten. ", "HSE06, a screened hybrid": {"k_mesh": "2×2×2, shifted off Γ", "spin": "It was started with a moment, and the array's moments are all parallel. An edge's level is the two spins' mean.", "outcome": "Each dopant gives 1 free electron to the host's conduction band, or 1.3×10²¹ cm⁻³.", "moment_bohr_magnetons": {"cell": 2.08, "in_the_dopant's_sphere": 1.51, "in_its_neighbours'": 0.09}, "undoped_gap_eV": 3.844, "gap_change_eV": -0.142, "conduction_edge": {"shift_eV": -0.21, "weight_kept_percent": 97, "on_the_dopant_percent": 1.9, "minority_spin_over_majority_eV": 0.065}, "valence_edge": {"shift_eV": -0.067, "weight_kept_percent": 93, "on_the_dopant_percent": 0.3, "minority_spin_over_majority_eV": 0.008}, "free_electrons": {"with_the_dopant": {"fermi_level_above_the_conduction_edge_eV": 1.119, "fermi_level_above_the_valence_edge_eV": 4.821, "absorption_edge's_rise_eV": 0.985, "optical_mass_in_electron_masses": 0.482, "unscreened_plasma_energy_eV": 1.95}, "undoped_in_a_uniform_background": {"gap_change_eV": -0.164, "fermi_level_above_the_conduction_edge_eV": 1.144, "absorption_edge's_rise_eV": 0.993, "optical_mass_in_electron_masses": 0.473, "unscreened_plasma_energy_eV": 1.96}, "undoped_with_rigid_bands": {"fermi_level_above_the_conduction_edge_eV": 1.103, "absorption_edge's_rise_eV": 1.116, "optical_mass_in_electron_masses": 0.488, "optical_mass_by_axis": {"along a": 0.479, "along b": 0.496, "along c": 0.488}, "unscreened_plasma_energy_eV": 1.93, "states_at_the_fermi_level_per_eV_cm3": 2.2e+21}}, "band_at_the_fermi_surface": {"slope_over_the_undoped_band's": 1.01, "with_only_the_seven_nearest_put_down_to_the_array": 1.01, "with_the_array's_own_slowing": 1.0, "weight_kept_percent": 96, "on_the_dopant_percent": 2.2, "mostly_in_its_shell": "s", "on_the_replaced_atom_when_undoped_percent": 0.6}, "scattering_potential_for_electrons_eV_ang3": 58.0, "impurity_bands_in_the_gap": [{"spin": "majority", "mean_eV": 3.34, "range_eV": [3.32, 3.35], "filled_percent": 100, "on_the_dopant_percent": 80, "on_its_neighbours_percent": 14, "can_hold_electrons": 2}], "dopant's_own_levels": [{"shell": "d", "lies": "in the gap", "spin": "majority", "mean_eV": 3.34, "range_eV": [3.32, 3.35], "filled_percent": 100, "on_the_dopant_percent": 80}, {"shell": "d", "lies": "in the conduction band", "spin": "majority", "mean_eV": 6.53, "range_eV": [6.29, 6.96], "filled_percent": 0, "on_the_dopant_percent": 56}, {"shell": "d", "lies": "in the conduction band", "spin": "minority", "mean_eV": 6.97, "range_eV": [6.75, 7.47], "filled_percent": 0, "on_the_dopant_percent": 63}], "energies_looked_at_eV": [-1.2, 7.2]}, "r²SCAN, a meta-GGA": {"k_mesh": "3×3×3, through Γ", "spin": "It was started with a moment, and the array's moments are all parallel. An edge's level is the two spins' mean.", "outcome": "Each dopant gives 1 free electron to the host's conduction band, or 1.3×10²¹ cm⁻³.", "moment_bohr_magnetons": {"cell": 2.02, "in_the_dopant's_sphere": 1.48, "in_its_neighbours'": 0.11}, "undoped_gap_eV": 2.658, "gap_change_eV": -0.013, "conduction_edge": {"shift_eV": -0.072, "weight_kept_percent": 97, "on_the_dopant_percent": 1.7, "minority_spin_over_majority_eV": 0.046}, "valence_edge": {"shift_eV": -0.06, "weight_kept_percent": 93, "on_the_dopant_percent": 0.3, "minority_spin_over_majority_eV": 0.008}, "free_electrons": {"with_the_dopant": {"fermi_level_above_the_conduction_edge_eV": 1.078, "fermi_level_above_the_valence_edge_eV": 3.724, "absorption_edge's_rise_eV": 1.072, "optical_mass_in_electron_masses": 0.515, "unscreened_plasma_energy_eV": 1.88}, "undoped_in_a_uniform_background": {"gap_change_eV": -0.03, "fermi_level_above_the_conduction_edge_eV": 1.101, "absorption_edge's_rise_eV": 1.082, "optical_mass_in_electron_masses": 0.504, "unscreened_plasma_energy_eV": 1.9}, "undoped_with_rigid_bands": {"fermi_level_above_the_conduction_edge_eV": 1.096, "absorption_edge's_rise_eV": 1.106, "optical_mass_in_electron_masses": 0.505, "optical_mass_by_axis": {"along a": 0.496, "along b": 0.516, "along c": 0.505}, "unscreened_plasma_energy_eV": 1.9, "states_at_the_fermi_level_per_eV_cm3": 2.3e+21}, "rigid_bands'_change_with_spin_orbit_coupling": {"fermi_level's_depth_eV": 0.0, "optical_mass_percent": 0}}, "band_at_the_fermi_surface": {"slope_over_the_undoped_band's": 0.98, "with_only_the_seven_nearest_put_down_to_the_array": 0.98, "with_the_array's_own_slowing": 0.97, "weight_kept_percent": 96, "on_the_dopant_percent": 2.4, "mostly_in_its_shell": "d", "on_the_replaced_atom_when_undoped_percent": 0.6}, "scattering_potential_for_electrons_eV_ang3": 48.0, "dopant's_own_levels": [{"shell": "d", "lies": "in the conduction band", "spin": "majority", "mean_eV": 3.16, "range_eV": [3.14, 3.17], "filled_percent": 100, "on_the_dopant_percent": 79}, {"shell": "d", "lies": "in the conduction band", "spin": "majority", "mean_eV": 5.18, "range_eV": [4.94, 5.85], "filled_percent": 0, "on_the_dopant_percent": 57}, {"shell": "d", "lies": "in the conduction band", "spin": "minority", "mean_eV": 5.68, "range_eV": [5.23, 6.8], "filled_percent": 0, "on_the_dopant_percent": 57}], "energies_looked_at_eV": [-1.2, 6.1]}, "TASK, a meta-GGA made for band gaps": {"k_mesh": "3×3×3, through Γ", "spin": "It was started with a moment, and the array's moments are all parallel. An edge's level is the two spins' mean.", "outcome": "Each dopant gives 1 free electron to the host's conduction band, or 1.3×10²¹ cm⁻³.", "moment_bohr_magnetons": {"cell": 2.04, "in_the_dopant's_sphere": 1.58, "in_its_neighbours'": 0.01}, "undoped_gap_eV": 3.779, "gap_change_eV": -0.097, "conduction_edge": {"shift_eV": -0.152, "weight_kept_percent": 95, "on_the_dopant_percent": 2.7, "minority_spin_over_majority_eV": 0.099}, "valence_edge": {"shift_eV": -0.055, "weight_kept_percent": 93, "on_the_dopant_percent": 0.3, "minority_spin_over_majority_eV": 0.007}, "free_electrons": {"with_the_dopant": {"fermi_level_above_the_conduction_edge_eV": 1.0, "fermi_level_above_the_valence_edge_eV": 4.681, "absorption_edge's_rise_eV": 0.906, "optical_mass_in_electron_masses": 0.528, "unscreened_plasma_energy_eV": 1.86}, "undoped_in_a_uniform_background": {"gap_change_eV": -0.095, "fermi_level_above_the_conduction_edge_eV": 1.032, "absorption_edge's_rise_eV": 0.945, "optical_mass_in_electron_masses": 0.511, "unscreened_plasma_energy_eV": 1.89}, "undoped_with_rigid_bands": {"fermi_level_above_the_conduction_edge_eV": 1.021, "absorption_edge's_rise_eV": 1.029, "optical_mass_in_electron_masses": 0.515, "optical_mass_by_axis": {"along a": 0.502, "along b": 0.531, "along c": 0.513}, "unscreened_plasma_energy_eV": 1.88, "states_at_the_fermi_level_per_eV_cm3": 2.3e+21}}, "band_at_the_fermi_surface": {"slope_over_the_undoped_band's": 0.98, "with_only_the_seven_nearest_put_down_to_the_array": 0.98, "with_the_array's_own_slowing": 0.96, "weight_kept_percent": 94, "on_the_dopant_percent": 3.8, "mostly_in_its_shell": "d", "on_the_replaced_atom_when_undoped_percent": 0.5}, "scattering_potential_for_electrons_eV_ang3": 74.0, "impurity_bands_in_the_gap": [{"spin": "majority", "mean_eV": 3.33, "range_eV": [3.32, 3.34], "filled_percent": 100, "on_the_dopant_percent": 80, "on_its_neighbours_percent": 14, "can_hold_electrons": 2}], "dopant's_own_levels": [{"shell": "d", "lies": "in the gap", "spin": "majority", "mean_eV": 3.33, "range_eV": [3.32, 3.34], "filled_percent": 100, "on_the_dopant_percent": 80}, {"shell": "d", "lies": "in the conduction band", "spin": "majority", "mean_eV": 5.51, "range_eV": [5.36, 5.68], "filled_percent": 0, "on_the_dopant_percent": 65}, {"shell": "d", "lies": "in the conduction band", "spin": "majority", "mean_eV": 6.06, "range_eV": [5.94, 6.16], "filled_percent": 0, "on_the_dopant_percent": 51}, {"shell": "d", "lies": "in the conduction band", "spin": "minority", "mean_eV": 6.49, "range_eV": [6.14, 7.04], "filled_percent": 0, "on_the_dopant_percent": 59}], "energies_looked_at_eV": [-1.2, 7.2]}, "LAK, a meta-GGA made for gaps and bonding": {"k_mesh": "3×3×3, through Γ", "spin": "It was started with a moment, and the array's moments are all parallel. An edge's level is the two spins' mean.", "outcome": "Each dopant gives 1 free electron to the host's conduction band, or 1.3×10²¹ cm⁻³.", "moment_bohr_magnetons": {"cell": 2.02, "in_the_dopant's_sphere": 1.51, "in_its_neighbours'": 0.12}, "undoped_gap_eV": 2.852, "gap_change_eV": 0.007, "conduction_edge": {"shift_eV": -0.051, "weight_kept_percent": 96, "on_the_dopant_percent": 2.4, "minority_spin_over_majority_eV": 0.049}, "valence_edge": {"shift_eV": -0.058, "weight_kept_percent": 93, "on_the_dopant_percent": 0.3, "minority_spin_over_majority_eV": 0.007}, "free_electrons": {"with_the_dopant": {"fermi_level_above_the_conduction_edge_eV": 1.063, "fermi_level_above_the_valence_edge_eV": 3.922, "absorption_edge's_rise_eV": 1.074, "optical_mass_in_electron_masses": 0.515, "unscreened_plasma_energy_eV": 1.88}, "undoped_in_a_uniform_background": {"gap_change_eV": -0.011, "fermi_level_above_the_conduction_edge_eV": 1.086, "absorption_edge's_rise_eV": 1.083, "optical_mass_in_electron_masses": 0.504, "unscreened_plasma_energy_eV": 1.9}, "undoped_with_rigid_bands": {"fermi_level_above_the_conduction_edge_eV": 1.084, "absorption_edge's_rise_eV": 1.092, "optical_mass_in_electron_masses": 0.505, "optical_mass_by_axis": {"along a": 0.496, "along b": 0.513, "along c": 0.505}, "unscreened_plasma_energy_eV": 1.9, "states_at_the_fermi_level_per_eV_cm3": 2.3e+21}}, "band_at_the_fermi_surface": {"slope_over_the_undoped_band's": 0.98, "with_only_the_seven_nearest_put_down_to_the_array": 0.98, "with_the_array's_own_slowing": 0.97, "weight_kept_percent": 96, "on_the_dopant_percent": 2.4, "mostly_in_its_shell": "d", "on_the_replaced_atom_when_undoped_percent": 0.6}, "scattering_potential_for_electrons_eV_ang3": 47.0, "dopant's_own_levels": [{"shell": "d", "lies": "in the conduction band", "spin": "majority", "mean_eV": 3.04, "range_eV": [3.02, 3.05], "filled_percent": 100, "on_the_dopant_percent": 80}, {"shell": "d", "lies": "in the conduction band", "spin": "majority", "mean_eV": 5.33, "range_eV": [5.11, 6.05], "filled_percent": 0, "on_the_dopant_percent": 60}, {"shell": "d", "lies": "in the conduction band", "spin": "minority", "mean_eV": 5.85, "range_eV": [5.43, 7.02], "filled_percent": 0, "on_the_dopant_percent": 57}], "energies_looked_at_eV": [-1.2, 6.4]}, "agreement": "The methods agree on the number of free carriers. At the undoped lattice the gap narrows in HSE06, r²SCAN and TASK, and changes by no more than 0.01 eV in LAK. Against the rigid bands', the optical mass changes by no more than 8% in HSE06, r²SCAN, TASK and LAK."}, "run_times": ["PBEsol relaxation of a doped cell in VASP, 14 runs (32 to 64 atoms): 184 to 1,761 s each on 8 vCPUs (AMD EPYC, Intel Xeon).", "r²SCAN relaxation of a doped cell in VASP, 6 runs (32 to 64 atoms): 952 to 3,570 s each on 32 vCPUs (AMD EPYC, Intel Xeon).", "r²SCAN bands of the doped cell in VASP (64 atoms): 973 s on 32 vCPUs (Intel Xeon).", "r²SCAN bands of the undoped cell in VASP (64 atoms): 362 s on 32 vCPUs (Intel Xeon).", "r²SCAN bands of the undoped cell with carriers in a uniform background in VASP (64 atoms): 513 s on 32 vCPUs (Intel Xeon).", "TASK bands of the doped cell in VASP (64 atoms): 679 s on 32 vCPUs (Intel Xeon).", "TASK bands of the undoped cell in VASP (64 atoms): 498 s on 32 vCPUs (AMD EPYC).", "TASK bands of the undoped cell with carriers in a uniform background in VASP (64 atoms): 613 s on 32 vCPUs (AMD EPYC).", "LAK bands of the doped cell in VASP (64 atoms): 1,294 s on 32 vCPUs (AMD EPYC).", "LAK bands of the undoped cell in VASP (64 atoms): 369 s on 32 vCPUs (AMD EPYC).", "LAK bands of the undoped cell with carriers in a uniform background in VASP (64 atoms): 473 s on 32 vCPUs (AMD EPYC).", "HSE06 bands of the doped cell in VASP (64 atoms): 5,914 s on 32 vCPUs (AMD EPYC).", "HSE06 bands of the undoped cell in VASP (64 atoms): 3,772 s on 32 vCPUs (Intel Xeon).", "HSE06 bands of the undoped cell with carriers in a uniform background in VASP (64 atoms): 2,348 s on 32 vCPUs (AMD EPYC).", "r²SCAN stress of the doped cell in VASP (64 atoms): 1,361 s on 32 vCPUs (AMD EPYC).", "r²SCAN stress of the undoped cell in VASP (64 atoms): 757 s on 16 vCPUs (AMD EPYC)."]}